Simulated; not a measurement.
{"formula": "Ca2Zn5In", "space_group": "Cmcm", "property": "Bader charges", "method": {"name": "r²SCAN, with Bader's analysis of the density", "program": "our DFT code", "known_error": "In our tests on over 100 crystals, our DFT code's and VASP's mean charges of an element differed by 0.01 e in the median, and by about 0.3 e at most, in perchlorates, where our DFT code's match a calculation with all the electrons."}, "notes": ["Sites are numbered by element in the order of the structure's list, and are given only where an element's atoms differ by 0.05 e or more.", "A Bader charge is not an oxidation state: in a salt it's usually smaller, and in an alloy it also counts how the atoms share the space.", "Our own script averages the atoms' charges, and gives any maximum of the density on a bond between two like atoms of a non-metal or metalloid to those atoms.", "Electrons between the atoms, as in an electride, count as an atom's unless the density has a maximum there."], "structure": {"cell": {"a": 4.374, "b": 16.243, "c": 9.243}, "sites": [["Ca", "4a", 0, 0, 0], ["Ca", "4c", 0, 0.2029, 0.25], ["Zn", "4c", 0, 0.3915, 0.25], ["Zn", "8f", 0, 0.1846, 0.6122], ["Zn", "8f", 0, 0.3427, 0.5132], ["In", "4c", 0, 0.5573, 0.25]], "relaxed_in": "r²SCAN", "starting_structure": "a calculated one from the Alexandria database"}, "values": {"mean_charges_e": {"Ca": 1.37, "Zn": -0.37, "In": -0.87}, "charges_of_unlike_sites_e": {"Zn1": -0.21, "Zn2": -0.39, "Zn3": -0.44}, "mean_basin_volumes_Å3": {"Ca": 14.7, "Zn": 20.1, "In": 34.5}}, "ground_state": {"method": "r²SCAN", "program": "our DFT code", "energy_above_hull_meV_per_atom": 37, "magnetic_order": "none"}, "run_times": {"this_property": ["Our DFT code, r²SCAN single point with Bader charges (16 atoms, 270 k-points): 26 s on 16 vCPUs (AMD EPYC)."]}}